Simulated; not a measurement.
{"fragment": "CH2NH", "formula": "CH3N", "face": "Mo₃Si(110)", "about": "Part of a network of reactions for the thermal atomic layer deposition of Mo3Si on itself. The slab was cut from the crystal at rev-vdW-DF2's lattice (a = 4.891 Å), and is 6.7 Å thick, with its lowest 44% of atoms held and Si outermost. In rev-vdW-DF2 it had the lowest surface energy of 15 endings of 5 low-index faces that aren't polar, each in its smallest cell, at chemical potentials midway between those of the film's equilibria with its two neighbouring solids. In rev-vdW-DF2's tests of this slab with Cl, CO and an adatom, a finer k-mesh than the energies' moved an energy of adsorption by up to 0.008 eV (0.5%), a wider cell (where the site was the same) by 0.005 eV (0.3%), and more held layers by 0.05 eV (3.1%), where the percentages are of those energies' mean size.", "method": "Plane-wave PAW DFT. rev-vdW-DF2 made the structures and vibrations, from starts that learned potentials proposed, and r²SCAN+rVV10, optB88-vdW and RPBE are single points on those structures. optB88-vdW is close kin to rev-vdW-DF2, so their agreement shows little, and RPBE has no dispersion, so it binds large fragments too weakly. A star marks what is adsorbed. Each fragment is alone in its cell on a clean face, where a film that grows is crowded and rough. Energies are electronic, with no zero-point energy unless they say so. The slab is Mo48Si24, with its lowest 32 atoms held, in a cell of 1.35 nm² by 22.5 Å, with a dipole correction. Its k-mesh is 2×2 shifted for structures and 3×3 shifted for energies, which are extrapolated from a Gaussian smearing of 0.2 eV. Each energy had a search for lower electronic states. rev-vdW-DF2's also tested for a magnet, and the other methods have spin only where it found one. Free molecules and solids were relaxed in rev-vdW-DF2 too, in cells and meshes of their own, and each method has one cutoff for them and the slab. Atoms count as bonded within 1.22 times the sum of their covalent radii plus 0.1 Å, and hollows of different stacking aren't told apart. Wavenumbers are with the slab held still, so by the reduced mass the stretch of a bond to one of its atoms is too low, by up to about half where that atom is much the lighter.", "search": "The learned potential PET-MAD relaxed 40 starts, which were made by docking it at random sites. It then tried 16 changes to the lowest. Another learned potential relaxed 96 more starts. DFT relaxed 5 of the proposed structures.", "known_errors": ["Against 9 binding energies of H, O and small molecules on Ru, Rh and Ir, derived from measurements, the mean absolute error was 0.33 eV (29% of the mean size) in rev-vdW-DF2, 0.49 (43%) in r²SCAN+rVV10, 0.33 (29%) in optB88-vdW and 0.29 (25%) in RPBE. In rev-vdW-DF2, all of them were too strong. RPBE's error is mostly that of NH₃ and two alkanes, which it binds too weakly or not at all. In rev-vdW-DF2, 7 differences between them of over 0.2 eV (0.61 on average) were 25% off, and 100% had the right sign. So rev-vdW-DF2 missed our pass mark (0.2 eV and 25%, with differences under 50% off and 85% right in sign). Trends between faces are barely tested. No measured case had a halogen, a precursor or a large ligand, or was on Mo or a compound.", "A random 75 early fragments were searched again, about three times as hard and from another seed. In rev-vdW-DF2 that found a state over 0.1 eV lower (3% of a mean formation energy) in 6 of them, by at most 0.8 eV. The larger ones among them had had about 50 to 65 starts on PET-MAD, where later ones have 112."], "adsorption_energy_eV": {"reaction": "CH2NH(g) → CH2NH*", "rev-vdW-DF2": -1.7, "r²SCAN+rVV10": -1.78, "optB88-vdW": -1.65, "RPBE": -0.93, "range": "0.85 eV, 56% of their mean size (0.13 eV without RPBE)", "signs": "agree"}, "formation_energy_eV": {"reaction": "CH4(g) + NH3(g) → CH2NH* + 2 H2(g)", "rev-vdW-DF2": 0.71, "r²SCAN+rVV10": 0.91, "optB88-vdW": 0.69, "RPBE": 1.52, "range": "0.83 eV, 87% of their mean size (0.22 eV without RPBE)", "signs": "agree"}, "desorption": {"about": "Whole, by detailed balance with an ideal gas, assuming that every collision sticks with no barrier, on 15 sites a nm². It may react sooner. The adsorbate's atoms vibrate harmonically on a rigid slab, with imaginary modes and those under 50 cm⁻¹ raised to that, which understates the entropy of what is loosely bound.", "°C": [200, 300, 400], "rev-vdW-DF2_zero_point_change_on_adsorbing_eV": 0.09, "free_energy_of_adsorption_at_10_Pa_eV": {"rev-vdW-DF2": [-0.33, -0.06, 0.21], "r²SCAN+rVV10": [-0.41, -0.14, 0.13], "optB88-vdW": [-0.29, -0.02, 0.25], "RPBE": [0.43, 0.7, 0.97]}, "log10_rate_constant_per_s": {"rev-vdW-DF2": [0.6, 3.6, 5.7], "r²SCAN+rVV10": [-0.2, 2.9, 5.1], "optB88-vdW": [1.1, 4.0, 6.0], "RPBE": [8.8, 10.3, 11.4], "range": [9.0, 7.4, 6.3], "range_without_RPBE": [1.3, 1.1, 0.9]}}, "in_rev-vdW-DF2": {"bonded": "C to 1 Mo; N to 1 Mo and 1 Si", "bonds_to_the_slab_Å": {"C1–Mo(s)": [2.22], "N4–Si(s)": [1.81], "N4–Mo(s)": [2.27]}, "own_bonds_Å": {"C1–H2": 1.09, "C1–H3": 1.09, "C1–N4": 1.41, "N4–H5": 1.03}, "bader_charge_e": -0.83, "bader_charges_e": {"C1": 0.16, "H2": 0.03, "H3": 0.04, "N4": -1.45, "H5": 0.39}, "work_function_eV": {"clean": 4.7, "with_it": 4.48}, "d_band_centre_of_the_bonded_atoms_when_clean_eV": -0.28, "largest_move_of_a_slab_atom_Å": 0.22, "wavenumbers_cm-1": "152 253 305 437 504 672 721 930 1057 1135 1304 1418 3010 3098 3319", "poses_and_their_eV_above_it_on_the_structures_mesh": [["C to 1 Mo; N to 1 Mo and 1 Si", 0.0], ["C to 1 Mo; N to 1 Mo and 1 Si", 0.05], ["C to 1 Si; N to 2 Mo", 0.32], ["N to 1 Mo", 0.36], ["N to 1 Mo", 0.38]], "structure_Å": "C1 0.00 0.00 1.81; H2 -0.88 0.07 2.45; H3 0.90 0.46 2.22; N4 0.19 -1.28 1.25; H5 -0.59 -1.94 1.35; Mo(s) -0.28 0.22 -0.39; Si(s) 1.47 -1.77 0.06"}, "run_times": ["a search for a fragment's poses with the learned potential PET-MAD (77 atoms): 403 s on 16 vCPUs (Intel Xeon).", "relaxations with a learned potential, and not DFT (77 atoms): 12 s on one shared H100.", "rev-vdW-DF2 relaxation of a slab, 6 runs (72 to 77 atoms): 31 to 255 s each on 16 vCPUs (AMD EPYC, Intel Xeon).", "rev-vdW-DF2 single point on a slab, with a search for lower electronic states, 3 runs (72 to 77 atoms): 19 to 846 s each on 16 vCPUs (AMD EPYC, Intel Xeon).", "r²SCAN+rVV10 single point on a slab, with a search for lower electronic states, 2 runs (72 to 77 atoms): 95 to 197 s each on 16 vCPUs (AMD EPYC).", "optB88-vdW single point on a slab, with a search for lower electronic states, 2 runs (72 to 77 atoms): 30 to 85 s each on 16 vCPUs (AMD EPYC, Intel Xeon).", "RPBE single point on a slab, with a search for lower electronic states, 2 runs (72 to 77 atoms): 36 to 39 s each on 16 vCPUs (AMD EPYC).", "rev-vdW-DF2 force constants of an adsorbate by finite differences in the DFT code (77 atoms): 612 s on 16 vCPUs (Intel Xeon)."]}